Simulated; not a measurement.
{"formula": "Pr6RuBr10", "space_group": "P-1", "property": "surface energy and band edges", "of": {"face": "(0 1 1)", "termination": "Br, with Br (out of PrBr) at 0.58 Å, Br at 1.13 Å, Pr at 1.78 Å, Pr (out of PrBr) at 2.05 Å and PrBr at 2.81 Å beneath it as cut"}, "method": {"name": "r²SCAN+rVV10 on a slab", "program": "our DFT code", "known_error": "Magnets with a gap are untested, and on ten faces of other crystals ionisation energies were on average 0.8 eV too low in r²SCAN and 0.4 eV off in HSE06, and up to 1.7 and 1.1 too low."}, "notes": ["The slab was started in the crystal's magnetic order, and no other was tried at the face.", "The cut isn't flat, but goes round some atoms.", "The cut breaks 3.4 Pr–Br (3.15 Å) bonds per nm², for the two new faces together.", "The slab's atoms weren't shaken in DFT, so any distortion that orders the orbitals at the face may have been missed. In our tests with a U on six faces whose ions have a choice of orbitals, shaking lowered two surface energies, by 12 and 23%.", "The band edges leave out the 4f levels of Pr, which may really lie in the gap and set the ionisation energy or the affinity.", "The slab is bare and stoichiometric. A learned potential (PET-OMat) chose its cut and starting positions, from which r²SCAN+rVV10 relaxed it, with its middle held. A reconstruction may have been missed.", "The remaining notes are on the crystal's structure and ground state.", "Pr is calculated as trivalent, with its 4f electrons held in the core, so their moment and levels are left out. Its PAW file is pslibrary's, regenerated with an added f projector that was set by agreement with VASP.", "r²SCAN+rVV10 can choose the wrong magnetic order, or give one to a crystal that really has none."], "caution": "The crystal's structure or ground state is in some doubt; see the notes after the results.", "values": {"surface_energy_J_per_m2": 0.21, "ionisation_energy_eV": 4.03, "electron_affinity_eV": 3.7, "gap_at_face_eV": 0.33, "tensile_surface_stress_averaged_over_directions_N_per_m": 0.0, "outer_atoms_move_out_from_slab_middle_A": {"Br": 0.06}}, "structure": {"cell": {"a": 7.627, "b": 9.436, "c": 9.352, "alpha": 110.23, "beta": 97.63, "gamma": 107.48}, "sites": [["Pr", "2i", 0.0188, 0.6935, 0.8986], ["Pr", "2i", 0.1234, 0.0423, 0.7508], ["Pr", "2i", 0.3873, 0.1553, 0.1992], ["Ru", "1a", 0, 0, 0], ["Br", "2i", 0.0976, 0.3706, 0.8267], ["Br", "2i", 0.1785, 0.7224, 0.6273], ["Br", "2i", 0.2715, 0.0783, 0.462], ["Br", "2i", 0.3831, 0.4813, 0.2856], ["Br", "2i", 0.4472, 0.8223, 0.082]], "relaxed_in": "r²SCAN+rVV10", "starting_structure": "a calculated one from the Materials Project", "slab": {"atoms": 170, "thickness_A": 24.8, "surface_cell": {"a": 15.25, "b": 16.47, "gamma": 68.5}}}, "ground_state": {"method": "r²SCAN+rVV10", "program": "our DFT code", "energy_above_hull_meV_per_atom": 0, "magnetic_order_without_4f_moments": "antiferromagnetic"}, "notes_on_the_results": {"notes": ["A calculation of the band edges in HSE06 failed.", "The remaining notes are on the crystal's structure and ground state.", "In r²SCAN+rVV10, a gap as narrow as this crystal's is often half the real one, or less."]}, "run_times": {"this_property": ["The learned potential PET-OMat, first guess at the structure, which DFT may not use (34 atoms): 14 s on 4 vCPUs (AMD EPYC).", "The learned potential PET-OMat, screening and relaxations of candidate slabs, 5 runs: from 8 s (at most 96 atoms) to 9.0 min (at most 200 atoms, 10 faces) on 16 vCPUs, summing to 17 min.", "Our DFT code, r²SCAN+rVV10 relaxation in a fixed cell, 4 runs (6 k-points, spin-polarised, cell with vacuum): from 2.5 min (68 atoms, 6 steps) to 5.5 min (102 atoms, 4 steps) on 16 vCPUs (AMD EPYC), summing to 14 min.", "Our DFT code, r²SCAN+rVV10 relaxation in a fixed cell, 2 runs (4 k-points, spin-polarised, cell with vacuum): 3.0 min (102 atoms, 6 steps) and 6.9 min (170 atoms, 5 steps) on 32 vCPUs.", "Our DFT code, r²SCAN+rVV10 single point, 11 runs (spin-polarised): from 30 s (34 atoms, 28 k-points) to 2.6 min (102 atoms, 9 k-points, cell with vacuum) on 16 vCPUs (AMD EPYC), summing to 15 min.", "Our DFT code, r²SCAN+rVV10 single point (170 atoms, 4 k-points, spin-polarised, cell with vacuum): 7.4 min on 32 vCPUs (Intel Xeon).", "Our DFT code, r²SCAN+rVV10 single point with band energies, 4 runs (spin-polarised): from 19 s (34 atoms, 8 k-points, bands at 1 k-point) to 8.7 min (102 atoms, 9 k-points, bands at 14 k-points, cell with vacuum) on 16 vCPUs (AMD EPYC), summing to 15 min.", "Our DFT code, r²SCAN+rVV10 single point with band energies (170 atoms, 4 k-points, bands at 14 k-points, spin-polarised, cell with vacuum): 19 min on 32 vCPUs (Intel Xeon).", "Our DFT code, HSE06 single point with band energies, 2 runs (34 atoms, 4 k-points, bands at 1 k-point, spin-polarised): 12 to 13 min each on 32 vCPUs (AMD EPYC).", "Our DFT code, PBEsol+U single point, 4 runs (34 atoms, 4 k-points, spin-polarised): 46 to 54 s each on 4 vCPUs (AMD EPYC), summing to 3.3 min.", "Our DFT code, PBEsol+U search for the lowest filling of the orbitals (34 atoms, 4 k-points, spin-polarised, light settings): 33 s on 4 vCPUs (AMD EPYC).", "Our DFT code, HSE06 single point, 2 runs (68 atoms, 4 k-points, spin-polarised, cell with vacuum): 2.2 to 3.2 h each on 32 vCPUs (Intel Xeon).", "Our DFT code, HSE06 single point, out of memory (102 atoms, 2 k-points, spin-polarised, cell with vacuum): 12 s on 16 vCPUs (AMD EPYC).", "Together these used 224 vCPU-hours.", "These runs were for 3 cuts of its faces together."]}}